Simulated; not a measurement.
{"formula": "ScWMn4", "space_group": "F-43m", "property": "magnetic ground state among collinear orders", "method": {"name": "r²SCAN", "program": "dft", "known_error": "On metals of V to Ni other than oxides and halides in our tests, it told rightly whether a magnet has a net moment or is an antiferromagnet in 82 of 96, made strong magnets' net moments 14% too large on average, and gave moments to 13 of 22 that have no magnetic order. Its competing phases and elements may have used any of our builds. Put on one zero, their energies agreed within 0.13 meV per atom in nine of ten, but about one magnetic run in fifty ended in another state."}, "notes": ["The moments are spins alone, and a site's is that within a sphere whose radius is about 0.4 of its atom's shortest bond.", "The values with spin–orbit coupling rest on a further run, with no atom moved and the spins started along c. All the others leave it out.", "Plain r²SCAN's moments in the antiferromagnetic metals that we tested were about right where the measured ones are large, but 1 to 2 μB too high where those are about 2 μB or less. Plain r²SCAN also gives moments, small or large, to many metals that have no magnetic order.", "r²SCAN's large moments on Mn made several metals' volumes over 5% too large in our tests."], "caution": "Some of these results are doubtful; see the notes after them.", "structure": {"cell": {"a": 7.075}, "sites": [["Sc", "4a", 0, 0, 0], ["W", "4c", 0.25, 0.25, 0.25], ["Mn", "16e", 0.6247, 0.6247, 0.6247]], "relaxed_in": "r²SCAN", "starting_structure": "a calculated one from the Alexandria database"}, "values": {"magnetic_order": "antiferromagnetic", "kind_of_order_is_decided_in_this_method": true, "net_moment_μB_per_formula_unit": 0.0, "site_moments_μB": {"Mn": [3.05, -3.05]}, "with_spin_orbit": {"sizes_of_spin_moments_μB": {"Mn": 3.05}}, "without_it_on_the_same_k_points": {"sizes_of_spin_moments_μB": {"Mn": 3.05}}, "list_of_orders": [{"order": "the ground state's order (spins opposed in 2/3 of the Mn–Mn pairs at 2.50 Å and 1/3 at 4.33 Å)", "energy_meV_per_magnetic_atom": -214}, {"order": "spins opposed in 2/3 of the Mn–Mn pairs at 2.50 Å and 2/3 at 4.33 Å", "energy_meV_per_magnetic_atom": -188}, {"order": "spins opposed in 1/3 of the Mn–Mn pairs at 2.50 Å and 2/3 at 4.33 Å", "energy_meV_per_magnetic_atom": -174}, {"order": "Mn opposed to W (spins opposed in none of the Mn–Mn pairs at 2.50 Å, all of the Mn–W pairs at 2.93 Å and none of the Mn–Mn pairs at 4.33 Å) (1.5 μB on W)", "energy_meV_per_magnetic_atom": 0}]}, "ground_state": {"method": "r²SCAN", "program": "dft", "energy_above_hull_meV_per_atom": 162}, "notes_on_the_results": {"notes": ["By their coarse meshes of k-points, the list's energies can be several meV off.", "Spins are opposed in 2/3 of the Mn–Mn pairs at 2.50 Å.", "This is the lowest state found from 23 collinear starts. The list's distances and energies, per Mn, are from rougher runs with fewer k-points, on one structure close to the final one. With the two compared states relaxed and with the full k-points, this state lies 115 meV per Mn below the state that parallel spins led to. Some spins of a parallel start turned over by themselves, so there is no relaxed parallel state to compare with. The list leaves out further states, from −91 up.", "In its magnetic order, a distortion strains the crystal by up to 1.6% and shifts atoms by up to 0.04 Å, which is averaged out in the structure that is given."]}}